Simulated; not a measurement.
{"formula": "K2NaBP2", "space_group": "C2/m", "property": "large polarons", "method": {"name": "r²SCAN+rVV10, by Fröhlich's model and Feynman's solution of it, from the band masses, the Born charges and the vibrations at Γ, with the response to a field in r²SCAN", "program": "dft", "known_error": "In our tests on six simple semiconductors and halides, the electrons' coupling lay within 20% of the value that follows from measurements in five (listed by Devreese, arXiv:cond-mat/0004497) and was half of it in CuCl (whose measured phonon we took from memory), and holes, edges of d or f bands and compounds of Pb, Bi or Po weren't tested."}, "notes": ["Masses are in electron masses, at the polar phonons' energy from each band edge, and α is the Fröhlich coupling. The model leaves out short-range forces, which can trap a carrier whatever its α.", "Here k is in the reciprocal vectors of the cell that is given.", "The remaining notes are on the crystal's structure and ground state.", "The gap in r²SCAN+rVV10 is typically 20 to 30% too narrow, by our tests."], "values": {"electron_frohlich_coupling": 3.35, "electron_polaron_binding_meV": 93, "electron_polaron_mass_m_e": 3.3, "hole_frohlich_coupling": 3.75, "hole_polaron_binding_meV": 104, "hole_polaron_mass_m_e": 4.9, "mean_longitudinal_polar_phonon_meV": 26}, "structure": {"cell": {"a": 12.406, "b": 4.959, "c": 12.019, "beta": 120.44}, "sites": [["K", "4i", 0.3234, 0, 0.4086], ["K", "4i", 0.4844, 0, 0.8227], ["Na", "4i", 0.2022, 0, 0.8669], ["B", "2a", 0, 0, 0], ["B", "2c", 0, 0, 0.5], ["P", "4i", 0.0323, 0, 0.3722], ["P", "4i", 0.1654, 0, 0.0896]], "relaxed_in": "r²SCAN+rVV10", "starting_structure": "a measured one from the Crystallography Open Database"}, "ground_state": {"method": "r²SCAN+rVV10", "program": "dft", "energy_above_hull_meV_per_atom": 0, "magnetic_order": "none"}, "notes_on_the_results": {"notes": ["ε∞ is 4.13 and ε₀ is 8.16, and 1/ε∞ − 1/ε₀, as a mean over directions, is 0.118. The longitudinal polar modes that screen most lie between 12 and 30 meV.", "Electrons, at the zone-boundary point k = (0.5, 0.5, −0.5): the conductivity mass is 1.3, and α uses ⟨√m⟩² = 1.5. Summed over the polar modes, α is 3.35, and with a mean phonon of 26 meV the length √(ħ/2mω) is 9.9 Å. The polaron is bound by 92.9 meV, and its mass is 3.3. With the band's anisotropy, the coupling is taken to add to the polaron's mass as α = 4.07 would in a round band. By direction and band, the masses run from about 0.63 to 3.4 or more, so one mass stands for them only roughly. Another valley at a point near k = (0.53, 0, 0.07), 0.10 eV further from the gap, is left out.", "Holes, at the zone-boundary point k = (1, 0, 0): the conductivity mass is 1.5, and α uses ⟨√m⟩² = 1.8. Summed over the polar modes, α is 3.75, and with a mean phonon of 26 meV the length √(ħ/2mω) is 9.0 Å. The polaron is bound by 104 meV, and its mass is 4.9. With the band's anisotropy, the coupling is taken to add to the polaron's mass as α = 4.68 would in a round band. By direction and band, the masses run from about 0.74 to 6.3 or more, so one mass stands for them only roughly."]}, "run_times": {"this_property": ["r²SCAN+rVV10 finite-difference Γ-point phonons with their ground state (12 atoms, 72 k-points): 2.4 min on 16 vCPUs (Intel Xeon).", "r²SCAN DFPT permittivity and Born charges with their ground state (12 atoms, 72 k-points, further k-points of its own for the field's response): 28 s on 16 vCPUs (AMD EPYC).", "r²SCAN+rVV10 single point with band energies, 2 runs (12 atoms, 30 k-points): 4 s (bands at 105 k-points) and 12 s (bands at 189 k-points) on 16 vCPUs.", "r²SCAN+rVV10 single point with band energies, 3 runs (12 atoms, 30 k-points): from 13 s (bands at 18 k-points) to 15 s (bands at 1 k-point) on 4 vCPUs (Intel Xeon), summing to 42 s.", "Together these used 53 vCPU-minutes."]}}